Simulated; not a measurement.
{"material": "amorphous Ta₃₈Ni₂₆B₂₂W₁₄", "nominal_atomic_percent": {"B": 22.0, "Ni": 26.0, "Ta": 38.0, "W": 14.0}, "how_its_cells_were_made": "The learned potential PET-MAD-S 1.6 cooled 6 melts of about 100 atoms (starting temperature 4500 K) at 120 K/ps, with its pressure corrected to DFT's, to 45% of their starting temperature, and then to 300 K in a few ps. VASP, in r²SCAN at one k-point, without spin, then relaxed each glass's atoms and volume at 0 K. So fast a quench leaves more disorder than a real glass has, and the composition may really crystallise or unmix.", "cell": "Number 5 of 6. One cell's values scatter about the glass's.", "atoms_in_the_cell": {"B": 22, "Ni": 26, "Ta": 38, "W": 14}, "structure": {"method": "A learned potential's quench, relaxed in r²SCAN by VASP.", "cubic_cell_side_angstrom": 10.983, "positions_angstrom": {"B": [[0.45, 5.99, 10.95], [2.92, 0.54, 4.78], [5.9, 10.29, 1.89], [6.36, 0.15, 9.89], [3.23, 7.78, 10.69], [9.76, 0.26, 1.54], [5.85, 10.86, 5.68], [2.32, 2.03, 10.29], [8.71, 10.07, 2.42], [4.46, 2.29, 7.81], [0.1, 7.14, 3.3], [7.98, 1.66, 7.55], [3.24, 8.89, 6.46], [0.63, 1.66, 9.94], [6.21, 4.63, 8.48], [9.72, 6.41, 4.22], [6.65, 7.66, 10.7], [8.87, 8.71, 9.31], [9.98, 7.4, 8.55], [6.35, 4.85, 10.27], [1.9, 3.82, 6.11], [10.31, 0.36, 6.17]], "Ni": [[4.07, 9.74, 4.8], [7.24, 1.0, 4.64], [6.43, 3.02, 3.68], [2.92, 5.48, 5.38], [5.27, 4.77, 4.88], [6.46, 8.21, 1.6], [8.44, 4.24, 10.51], [4.9, 7.34, 4.81], [3.77, 10.93, 1.5], [7.85, 7.41, 5.06], [5.88, 1.0, 0.66], [8.22, 3.74, 2.06], [4.14, 3.23, 2.91], [8.27, 0.22, 9.09], [3.18, 4.51, 0.99], [1.64, 0.03, 8.99], [2.21, 9.45, 0.54], [3.73, 7.01, 6.98], [8.33, 8.17, 7.28], [1.56, 5.28, 7.35], [7.43, 6.02, 0.8], [3.52, 2.18, 0.88], [10.89, 3.77, 6.76], [1.65, 3.78, 2.68], [6.14, 0.55, 7.78], [2.46, 1.63, 3.08]], "Ta": [[3.68, 5.58, 3.13], [8.16, 4.71, 4.35], [4.32, 3.73, 9.85], [1.42, 10.27, 6.13], [0.96, 1.91, 5.2], [4.12, 0.78, 9.62], [10.24, 1.58, 8.08], [4.94, 9.37, 10.9], [2.07, 2.59, 8.11], [6.87, 9.53, 3.93], [7.96, 9.94, 0.34], [10.58, 5.13, 9.04], [1.24, 7.61, 7.21], [3.7, 2.7, 5.38], [10.38, 2.51, 2.68], [9.48, 2.02, 0.01], [6.29, 2.83, 6.35], [10.34, 9.63, 7.81], [0.98, 3.71, 0.23], [4.95, 0.77, 3.47], [5.93, 3.62, 1.25], [8.63, 7.65, 2.64], [9.15, 2.34, 5.49], [10.31, 8.49, 5.09], [0.57, 5.1, 4.53], [6.53, 5.97, 6.59], [9.92, 0.03, 3.96], [1.2, 0.77, 1.05], [10.14, 5.41, 1.85], [1.82, 10.15, 3.28], [2.44, 5.84, 9.63], [10.77, 9.03, 1.78], [2.21, 7.75, 4.51], [6.82, 2.45, 9.48], [7.92, 6.32, 9.06], [4.2, 8.5, 2.55], [1.78, 6.88, 1.54], [5.14, 6.73, 9.07]], "W": [[3.78, 0.31, 6.89], [6.68, 9.14, 8.9], [10.52, 10.45, 10.33], [7.73, 1.18, 2.3], [3.27, 9.03, 8.69], [6.35, 6.3, 3.13], [0.95, 8.1, 9.89], [4.07, 4.57, 7.35], [8.4, 3.95, 7.61], [4.78, 6.34, 0.67], [5.59, 8.87, 6.65], [9.57, 7.37, 10.93], [9.66, 6.14, 6.57], [8.15, 10.64, 6.46]]}}, "density": {"method": "The volume that VASP's r²SCAN gave after the learned potential's quench.", "known_error": "Against 31 measured amorphous metals it was 3% high on average, and its root-mean-square error in a change was 9%.", "g_per_cm3": 14.1}, "resistivity": {"method": "Calculated by the Kubo–Greenwood formula, in r²SCAN without spin, by our plane-wave PAW DFT code, at 500 eV on a shifted 3×3×3 mesh. The formula's delta function is broadened to a half-width of 0.1 eV at 1/e of its height. The conductivity is averaged over the axes. The structure is VASP's relaxed one, with no thermal motion, so the temperature enters only by the Fermi function. Spin–orbit coupling, localisation beyond the cell, and a real sample's impurities, voids and surfaces are left out.", "known_error": "It narrowly missed our bar on 93 measured amorphous metals with under 40% of Mn, Fe and Co. It was about 10% low on average, and the root-mean-square error of the logarithm was 26% (32% among films), against 53% for one constant. By a split made afterwards, the 71 that are based on transition metals give 21% against 28%, with 83% of clearly different pairs in the right order, where our bar is 85%. All ten that measure over 300 µΩ cm came out at 0.4 to 0.7 of that. Only one of the 93 held nitrogen, and none was a boride or phosphide of an early transition metal.", "cautions": ["Some of these results are doubtful; see the notes after them."], "at_300_k_microohm_cm": 173.0, "at_other_broadenings_microohm_cm": {"0.05 eV": 187.0, "0.2 eV": 168.0, "0.4 eV": 162.0}, "notes_on_the_results": {"cautions": ["In this cell, the program found no broadening at which the conductivity is level at 300 K.", "Among the checked alloys that were calculated at 100 to 200 µΩ cm, one constant did as well as this method (22%), so a small difference from another such alloy may not be real."]}}, "density_of_states": {"method": "Our sums over the same levels, in r²SCAN without spin, by our plane-wave PAW DFT code, each broadened by exp(−x²/s²) with s = 0.15 eV, and counting both spins.", "known_error": "It wasn't checked against measurements. A measured Sommerfeld coefficient is larger than the bare one, by the electrons' coupling to vibrations and spins.", "at_the_fermi_level_per_ev_and_atom": 0.6}, "run_times": ["r²SCAN ground state and Kubo–Greenwood sums in our DFT code (100 atoms): 238 s on 16 vCPUs (AMD EPYC)."]}